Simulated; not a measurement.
{"formula": "Y3Al5O12", "space_group": "Ia-3d", "property": "a dopant's or impurity's charge states, levels and formation energy", "of": {"defect": "Ga on Al's site", "site": ["Al", "24d", 0.375, 0, 0.25]}, "series": ["Guests on Al's site in Y3Al5O12 (Ia-3d)", "Ga on Al's site in different crystals"], "results": {"r²SCAN": {"method": {"name": "r²SCAN supercell at one k-point, searched from several starting structures in PBEsol, corrected for its size, and set against HSE06's band edges, with the energies of the states that are stable or nearly so from a larger supercell of 160 atoms", "program": "VASP 6.6.1 for the supercells and the alignment of the band edges, and our DFT code for the host's permittivities, gap in HSE06 and competing phases, with our own scripts for the search, the relaxations and the size correction", "known_error": "As it's run here, against 16 measured levels of s and p elements on a site (12 in Si or Ge), this method was 0.09 eV off on average, or 7% of the gap (34% at worst), where guessing mid-gap is 31% off. That passed our mark. It gave no value for 2 more. The tests of the method as it's run here weren't blind: the calculation, and our rules for which values count, were refined after results on those cases had been seen, though nothing was fitted to them. Formation energies were checked only for 8 interstitial 3d metals in Si, and were 0.43 eV (16%) from measured ones on average, and mostly too low.", "formation_energies": "They are VASP's, all lowered by 0.13 eV, which is our DFT code's difference from it on single points at a charge of 0, each with its own elements. That is because VASP's PAW files here are lighter."}, "values": {"host_band_gap_in_HSE06_eV": 6.25, "stable_charges": [0], "transition_levels": [], "formation_energy_with_fermi_level_at_valence_band_top_eV": {"0": 0.0, "-2": 13.32}, "formation_energy_with_fermi_level_in_mid_gap_eV": 0.0, "growth_for_these_energies": {"favours_the_defect": "most", "chemical_potentials_from_elements_at_0_K_eV": {"Ga": -0.05, "Al": -3.03}, "in_equilibrium_with": ["solid Y₃Ga₃Al₂O₁₂ from OQMD"]}}, "bader_charges": {"method": "Bader's partition of r²SCAN's density in our DFT code, on VASP's structures and spins, in units of e. They are usually much smaller than formal charges.", "by_the_cell's_charge": {"0": {"guest": 1.91, "atom_that_it_replaces": 2.57, "nearest_neighbours": [{"element": "O", "count": 4, "mean_charge": -1.48, "in_the_perfect_crystal": -1.64}]}}}, "second_code": {"method": "Our DFT code repeated the stable states in r²SCAN as single points on VASP's structures and spins, with its own PAW files and its own energies of the elements. It then searched each for a lower electronic state, with the spin free and the atoms held. The structures, the band edges, any change in a larger supercell and any hydrogen-like estimate are taken from the first calculation, so those aren't checked. For a localised carrier only the closed shell at its structure was repeated, since its energy is taken from that.", "formation_energy_from_the_elements_in_mid_gap": {"VASP_eV": 3.11, "dft_eV": 2.98, "difference_as_percent": -4.1}, "search_by_charge": {"0": "It found no state more than 0.05 eV lower."}}}, "HSE06": {"method": {"name": "HSE06 supercell at one k-point, with the atoms relaxed from where r²SCAN left them after a search in PBEsol, and corrected for its size, with r²SCAN's changes of energy in a larger supercell of 160 atoms", "program": "Our DFT code, after the semilocal runs in VASP 6.6.1, with our own scripts for the search, the relaxations and the size correction", "known_error": "As it's run here, against 18 measured levels of s and p elements on a site (13 in Si or Ge), this method was 0.08 eV off on average, or 9% of the gap (36% at worst), and mostly too high, where guessing mid-gap is 32% off. That passed our mark. The tests of the method as it's run here weren't blind: the calculation, and our rules for which values count, were refined after results on those cases had been seen, though nothing was fitted to them."}, "values": {"stable_charges": null, "transition_levels": null}}, "DD-RSH-CAM": {"method": {"name": "DD-RSH-CAM supercell at one k-point, with the atoms relaxed from where r²SCAN left them after a search in PBEsol, and corrected for its size, with r²SCAN's changes of energy in a larger supercell of 160 atoms", "program": "Our DFT code, after the semilocal runs in VASP 6.6.1, with our own scripts for the search, the relaxations and the size correction", "known_error": "As it's run here, against 16 measured levels of s and p elements on a site (13 in Si or Ge), this method was 0.10 eV off on average, or 10% of the gap (42% at worst), and mostly too high, where guessing mid-gap is 31% off. That passed our mark. It gave no value for 2 more. The tests of the method as it's run here weren't blind: the calculation, and our rules for which values count, were refined after results on those cases had been seen, though nothing was fitted to them."}, "values": {"host_band_gap_eV": 8.08, "stable_charges": null, "transition_levels": [{"charges": "+1/0", "above_valence_band_eV": null, "below_conduction_band_eV": null}, {"charges": "0/-2", "above_valence_band_eV": null, "below_conduction_band_eV": null}]}}}, "agreement": "This defect has settled charges or levels only in r²SCAN, so no other functional confirms them.", "formation_energy_from_the_elements_in_mid_gap": {"about": "The guest comes from its element at 0 K, and any atom that it replaces returns to its own, so no compound limits their chemical potentials. The Fermi level is in the middle of HSE06's gap, and each method has its own lowest charge there. The elements have r²SCAN's structures and magnetic orders in each method, but for weak moments and moves worth under 0.05 eV, and any change that r²SCAN found in a larger supercell is added in each. Unless it's noted otherwise, the r²SCAN and rev-vdW-DF2 values are VASP's, shifted by our DFT code's difference from it on single points in r²SCAN. The HSE06 value comes from the same code and supercells as its levels, with no dispersion forces. The rev-vdW-DF2 value comes from single points in VASP on r²SCAN's structures and spins, at each charge within 0.5 eV of the lowest in r²SCAN. HSE06's and rev-vdW-DF2's formation energies haven't been checked against measurements.", "r²SCAN": {"program": "VASP, shifted towards our DFT code", "charge": 0, "energy_eV": 2.98}, "HSE06": {"no_value": "It isn't settled in this method."}, "rev-vdW-DF2": {"program": "VASP, shifted towards our DFT code", "charge": 0, "energy_eV": 2.95}, "agreement": {"on_the_sign": "they agree", "spread_eV": 0.03, "spread_as_percent_of_the_mean_size": 1}}, "explaining_quantities": {"about": "These are for the first supercell, and the charges that came out stable, except those whose energy is only an estimate. Each functional relaxes from the last one's structure, and stops once it's predicted to gain under 8 meV more (16 in r²SCAN, after its first step), so distances may be a few hundredths of an Å off its own minimum, or still the last one's. One k-point can split bonds that should be equal, by as much as 6% for a soft centre in a narrow gap, and so a splitting of that size doesn't show a real distortion. A guest's move off its site may be false too. Orbitals are Kohn–Sham ones at the supercell's one k-point, which misses the band edges, and count from that functional's own valence-band top with no correction for the cell's charge, so they aren't transition levels. The nearest atoms needn't all be bonded.", "host_band_edges_on_r²SCAN's_structure_with_the_mean_potentials_aligned": {"r²SCAN": {"valence_band_top_eV": 0.0, "conduction_band_bottom_eV": 5.12}, "HSE06": {"valence_band_top_eV": -0.83, "conduction_band_bottom_eV": 5.42}}, "host_static_permittivity_in_r²SCAN_principal_values": [11.2, 11.2, 11.2], "r²SCAN": {"moments_and_shares": "within VASP's atomic spheres", "nearest_atoms_of_the_replaced_atom_Å": {"O": [1.77, 1.77, 1.77, 1.77]}, "by_charge": {"+1": {"is_settled": false, "nearest_atoms_Å": {"O": [1.82, 1.83, 1.83, 1.88]}, "guest_off_its_site_Å": 0.08, "largest_move_of_a_host_atom_Å": 0.21, "percent_of_the_trapped_carrier_on_the_guest": 1}, "0": {"nearest_atoms_Å": {"O": [1.84, 1.84, 1.84, 1.84]}, "guest_off_its_site_Å": 0.0, "largest_move_of_a_host_atom_Å": 0.08, "the_cell's_moment_μB": 0, "highest_filled_orbital": {"eV": -0.08, "percent_on_the_guest": 1}, "lowest_empty_orbital": {"eV": 5.37, "percent_on_the_guest": 0}}}}, "HSE06": {"moments_and_shares": "Hirshfeld's and Voronoi's, in our DFT code", "nearest_atoms_of_the_replaced_atom_Å": {"O": [1.77, 1.77, 1.77, 1.77]}, "by_charge": {"0": {"is_settled": false, "nearest_atoms_Å": {"O": [1.84, 1.84, 1.84, 1.84]}, "guest_off_its_site_Å": 0.0, "largest_move_of_a_host_atom_Å": 0.07, "the_cell's_moment_μB": 0, "highest_filled_orbital": {"eV": -0.08, "percent_on_the_guest": 0}, "lowest_empty_orbital": {"eV": 6.55, "percent_on_the_guest": 0}}}}, "DD-RSH-CAM": {"moments_and_shares": "Hirshfeld's and Voronoi's, in our DFT code", "nearest_atoms_of_the_replaced_atom_Å": {"O": [1.76, 1.76, 1.76, 1.76]}, "by_charge": {"+2": {"is_settled": false, "nearest_atoms_Å": {"O": [1.74, 1.75, 1.91, 1.95]}, "guest_off_its_site_Å": 0.76, "largest_move_of_a_host_atom_Å": 1.08, "the_cell's_moment_μB": 0, "highest_filled_orbital": {"eV": 0.19, "percent_on_the_guest": 0}, "lowest_empty_orbital": {"eV": 7.73, "percent_on_the_guest": 3}}, "+1": {"is_settled": false, "nearest_atoms_Å": {"O": [1.83, 1.83, 1.83, 1.84]}, "guest_off_its_site_Å": 0.01, "largest_move_of_a_host_atom_Å": 0.2, "the_cell's_moment_μB": 1, "moment_on_the_guest_μB": 0.0, "highest_filled_orbital": {"eV": -0.08, "percent_on_the_guest": 0}, "lowest_empty_orbital": {"eV": 3.94, "percent_on_the_guest": 0}}, "0": {"is_settled": false, "nearest_atoms_Å": {"O": [1.83, 1.83, 1.83, 1.83]}, "guest_off_its_site_Å": 0.0, "largest_move_of_a_host_atom_Å": 0.08, "the_cell's_moment_μB": 0, "highest_filled_orbital": {"eV": -0.09, "percent_on_the_guest": 0}, "lowest_empty_orbital": {"eV": 8.36, "percent_on_the_guest": 0}}, "-2": {"is_settled": false, "nearest_atoms_Å": {"O": [1.87, 1.93, 1.94], "Al": [2.59]}, "guest_off_its_site_Å": 0.93, "largest_move_of_a_host_atom_Å": 0.3, "the_cell's_moment_μB": 0, "highest_filled_orbital": {"eV": 4.8, "percent_on_the_guest": 34}, "lowest_empty_orbital": {"eV": 8.43, "percent_on_the_guest": 1}}}}}, "structure": {"host": {"relaxed_in": "r²SCAN", "relaxed_by": "our DFT code", "cell": {"a": 12.01}, "sites": [["Y", "24c", 0.125, 0, 0.25], ["Al", "16a", 0, 0, 0], ["Al", "24d", 0.375, 0, 0.25], ["O", "96h", 0.0307, 0.0504, 0.649]], "starting_structure": "a measured one from the Crystallography Open Database"}, "defect_in_r²SCAN": {"supercell_vectors_Å": [[6.005, 6.005, -6.005], [6.005, 6.005, 6.005], [6.005, -6.005, -6.005]], "the_16_nearest_atoms_from_the_guest_by_charge_Å": {"+1, not settled": [["O", 1.26, -0.62, -1.16], ["O", -1.15, -1.25, 0.7], ["O", -1.16, 1.26, -0.65], ["O", 1.06, 0.76, 1.35], ["Y", -2.97, 0.0, 0.05], ["Y", 3.09, 0.0, 0.04], ["O", -0.75, 2.47, 1.79], ["O", -0.84, -2.62, -1.72], ["O", 0.95, 1.78, -2.58], ["O", 0.96, -1.75, 2.67], ["Al", -1.45, 3.02, -0.02], ["Al", 1.56, 0.02, -2.96], ["Al", -1.46, -3.02, 0.06], ["Al", 1.55, 0.02, 3.14], ["O", -0.23, -0.36, -3.53], ["O", -2.68, -0.37, -2.36]], "0": [["O", 1.19, -0.64, -1.25], ["O", 1.19, 0.65, 1.24], ["O", -1.19, 1.25, -0.65], ["O", -1.19, -1.24, 0.65], ["Y", -3.01, 0.0, 0.0], ["Y", 3.02, 0.0, 0.0], ["O", 0.9, -1.78, 2.62], ["O", -0.9, 2.63, 1.78], ["O", -0.9, -2.63, -1.78], ["O", 0.9, 1.78, -2.63], ["Al", -1.51, -3.01, 0.0], ["Al", 1.51, 0.0, 3.01], ["Al", -1.51, 3.02, 0.0], ["Al", 1.51, 0.0, -3.02], ["O", 0.29, -3.6, 0.37], ["O", -0.29, 0.37, 3.6]]}}}, "notes": {"on all the methods": ["Charges from +2 to −2 were calculated, in a supercell of 80 atoms whose images lie 10.4 Å apart. There, at one mean-value k-point, away from Γ, VASP relaxed 45 defect structures with PBEsol, and then, with r²SCAN, the best at each charge that the defect held. A relaxation stops, often at its first step in the second functional, once it is predicted to gain under 4 meV more in the first or 8 meV in the second (16 after its first step), and that gain is counted. One that runs out of steps may have up to 50 meV left. The size correction (after Kumagai and Oba) uses a static permittivity of 11.2. Of the structures in PBEsol, 4 began from random distortions on the reported site, at a charge of 0. Where PBEsol left other forms near the best there, the lowest few were relaxed in r²SCAN too. Last, two in PBEsol began from the best structure of a nearby charge. That stage found no clearly lower state that is counted. Each of two sites of Al had its own search through the charges. The numbers here are for the site Al2, on which the defect costs least in r²SCAN, to within 0.1 eV, in mid-gap.", "An electron that might trap itself beside it wasn't sought.", "An element's sites are numbered in the order in which the structure lists them.", "Every value leaves out spin–orbit coupling, which in r²SCAN hardly changes the host's gap.", "The host was relaxed with its symmetry kept. On a coarser k-mesh that both codes took, VASP's gap with the supercell's PAW files differs from our DFT code's in HSE06 by +0.012 eV (+0.2%).", "DD-RSH-CAM's share of exact exchange comes from the electronic permittivity in r²SCAN, and wasn't made self-consistent. Fitted to the screening in the random-phase approximation on r²SCAN's bands, its inverse range is 1.45 Å⁻¹.", "The search can still miss a lower structure. In 91 settled defects of a random sample, twelve further random starting structures at each charge that they held lowered the least energy at some Fermi level by over 0.1 eV in 11, in r²SCAN's first supercell. The median of those falls was 0.4 eV (17% of the gap), and the largest 1.9 eV. Counting unstable charges too, 27 of 424 states fell by over 0.1 eV. This record's values include no such further random structures.", "To scale any error here, 0.1 eV is 1.6% of this crystal's gap in HSE06. The tests and other runs of ours that the methods' notes cite mostly used earlier builds of the programs."], "on r²SCAN": ["Aligned by the mean electrostatic potential, HSE06's valence-band top lies 0.83 eV below r²SCAN's, and its conduction-band bottom 0.31 eV above r²SCAN's, whose gap is 5.12 eV with the supercell's settings. Unless it is said below, a deep level stays put while those edges move, so its depth changes by that edge's shift.", "With r²SCAN, VASP also relaxed the states that are stable or nearly so in a larger supercell, of 160 atoms whose images lie 12.0 Å apart, and corrected them likewise. That changed their energies by +0.02 eV at +1 with the hole trapped and −0.01 eV at 0. The results include those changes, while the structures and the relaxation that follows a capture are the first cell's. Any other charge takes the change of the nearest one that was repeated without a trapped carrier. Counting from the valence-band top, the first cell alone gave (+1/0) at 0.66 eV. Not all of that is settled.", "No negative state was found to be stable in the gap (though the crossing (0/−2) lies only 0.41 eV inside the conduction band).", "At a charge of 0, it has 4 O at 1.84 Å, where Al had 4 O at 1.77 Å. At a charge of +1 the defect has the localised hole. It is shared by two O, which close from 2.93 to 2.53 Å and hold 41% and 38% of its orbital.", "The following capture's numbers are only for information, and aren't settled, since the energy of one of its two charges isn't. At a charge of +1 the defect can capture an electron from the conduction-band bottom, which frees 5.61 eV. The atoms then move, by 2.2 amu^½ Å in mass-weighted distance, and give 1.35 eV to phonons, so the emission peaks at 4.27 eV. Of that relaxation, 0.41 eV is the correction for the cell's size, mostly for the ions' polarisation beyond it. The motion and its forces are only those within the cell. By the forces that set off that motion, the phonons' mean energy is 60 meV, and so the Huang–Rhys factor is 23. That makes the band 0.67 eV wide at half its height in the cold, and 0.74 eV at 300 K. The two states' parabolas cross 3.4 eV up, which is the classical barrier to capture without light. Any error in HSE06's gap passes into these energies.", "The levels on the other site are only for information, and are from r²SCAN's energies in the first supercell, counted from HSE06's valence-band top. On Al1 it costs 0.16 eV more in mid-gap, and has (+1/0) at 0.68 eV.", "A hole traps itself beside it by 0.64 eV, and in the perfect crystal by 0.66 eV, so the defect hardly binds it, and the energy and levels at a charge of +1 aren't counted.", "These numbers aren't settled, and are only for information. With the Fermi level at the valence-band top, the formation energy came out at 0.55 eV at a charge of +2 and −0.64 eV at +1. A localised carrier's energy is from an orbital of the distorted cell without it, and moves with its band edge from r²SCAN to HSE06. Counted from the valence-band top, the runs put the level (+1/0) at 0.64 eV.", "O₂ is taken as no richer than at 1000 K and 1 bar, and all else is at 0 K.", "HSE06 often makes so wide a gap too narrow, by a few tenths of an eV or, in the widest, by over 2 eV, so levels may lie further from one edge or both than is given, and one just inside the true gap may be missed. The edges' error also passes into the formation energies of charged states, and of those with a shallow or localised carrier.", "The chemical potentials rest on energies at 0 K in r²SCAN, by our DFT code, of the elements, the host and any competing phases, each relaxed within its symmetry and searched for lower magnetic states in small cells. Those phases were picked from lists of known and predicted crystals by earlier calculations and learned potentials' estimates, so one may have been missed. Unmeasured cells that seem to be only the host with a little of the guest weren't counted.", "The formation energy depends only on the difference between the two chemical potentials, and other pairs may give the same.", "The potentials depend on a compound of which our lists have no measured structure. If it isn't really so stable, the defect would usually cost less.", "Only the nearest neighbours are listed, so longer bonds may be left out."], "on HSE06": ["Our DFT code then relaxed the perfect cell and four of the defect's structures in HSE06, on the same lattice. The perfect cell's atoms moved by up to 0.01 Å, which gained 0.02 eV, and the defect's structures were given the same moves beforehand. The valence-band top and the gap of 6.28 eV are HSE06's by our DFT code for the crystal's own cell, whose atoms were relaxed likewise, but on a k-mesh and with its symmetry kept. That widened the gap by 0.03 eV.", "At each structure's end our DFT code searched for a lower electronic state, with the net spin free. The atoms were held in that search, so it can miss a state that is lower only once they have moved. For the states that count it found none more than 0.03 eV lower.", "With r²SCAN, VASP also relaxed the states that are stable or nearly so in a larger supercell, of 160 atoms whose images lie 12.0 Å apart, and corrected them likewise. That changed their energies by +0.02 eV at +1 and −0.01 eV at 0. HSE06 wasn't run in that cell, and its energies at those charges are given the same changes. Any other charge takes the change of the nearest one that was repeated without a trapped carrier. Where its own hole is spread and not trapped, that state takes the change of the one without it.", "Its levels in HSE06 aren't settled, since the study in r²SCAN, with self-interaction taken out, traps a hole on it, and the hybrid binds it less than that study does, and by under 0.6 eV if at all, starting from a structure from that study.", "Counting from the valence-band top, the study from r²SCAN's energies, in HSE06's gap of 6.25 eV on r²SCAN's structure, has (+1/0) at 0.64 eV. That study's energy at a charge of +1 isn't plain r²SCAN's, whose self-interaction tends to spread a carrier. The trapped hole's energy is taken from its orbital, as calculated in the same structure without that carrier. Not all of that study's levels are settled.", "These further numbers aren't settled. By HSE06's own states, at +2, +1, 0 and −2, (+1/0) lies 0.10 eV above the valence-band top."], "on DD-RSH-CAM": ["Our DFT code then relaxed the perfect cell and four of the defect's structures in DD-RSH-CAM, on the same lattice. The perfect cell's atoms moved by up to 0.02 Å, which gained 0.08 eV, and the defect's structures were given the same moves beforehand. The valence-band top and the gap of 8.08 eV are DD-RSH-CAM's by our DFT code for the crystal's own cell, whose atoms were relaxed likewise, but on a k-mesh and with its symmetry kept. That widened the gap by 0.01 eV. DD-RSH-CAM's share of exact exchange falls from 100% at short range to 29% at long range, which is the inverse of the crystal's electronic permittivity, and is half way between at 0.3 Å.", "The study in r²SCAN has these doubts. A hole traps itself beside it by 0.64 eV, and in the perfect crystal by 0.66 eV, so the defect hardly binds it, and the energy and levels at a charge of +1 aren't counted. The hybrid started only from its structures, so a level beside a charge of +1 isn't settled here either.", "At a charge of +2, some of the holes are in a bond between the host's own O atoms. In DD-RSH-CAM the lowest such bond that we found in the perfect crystal, calculated likewise, has its own level (+2/0) 1.56 eV above the valence-band top. The defect's state in DD-RSH-CAM lies 1.26 eV higher than it would with such holes in such bonds far away (by that bond's energy in the first supercell), so they are taken as the host's, and that method counts no charge from +2 up. Whether a charge more positive than +1 is stable isn't known.", "At each structure's end our DFT code searched for a lower electronic state, with the net spin free. The atoms were held in that search, so it can miss a state that is lower only once they have moved. For the states that count it found none more than 0.03 eV lower.", "With r²SCAN, VASP also relaxed the states that are stable or nearly so in a larger supercell, of 160 atoms whose images lie 12.0 Å apart, and corrected them likewise. That changed their energies by +0.02 eV at +1 and −0.01 eV at 0. DD-RSH-CAM wasn't run in that cell, and its energies at those charges are given the same changes. Any other charge takes the change of the nearest one that was repeated without a trapped carrier. Where its own hole is spread and not trapped, that state takes the change of the one without it.", "As the Fermi level rises through the gap, the defect's charge seems to go from +2 to +1, then 0, then −2. (+2/+1) isn't settled, and came out 0.55 eV above the valence-band top and 7.53 eV below the conduction-band bottom. (+1/0) isn't settled, and came out 1.36 eV above the valence-band top and 6.72 eV below the conduction-band bottom. (0/−2) isn't settled: at a charge of −1, its hole might trap itself in so polar a crystal, and no distortion that would trap it was calculated. Whatever that state's energy, the charges 0 and −2 cross 7.95 eV above the valence-band top and 0.13 eV below the conduction-band bottom. The charge of 0 may not be stable at all, since the state at a charge of −1 may lie lower.", "Counting from the valence-band top, the study from r²SCAN's energies, in HSE06's gap of 6.3 eV, has (+1/0) at 0.64 eV. That puts (+1/0) 5.61 eV below HSE06's conduction-band bottom. That study's energy at a charge of +1 isn't plain r²SCAN's, whose self-interaction tends to spread a carrier. The trapped hole's energy is taken from its orbital, as calculated in the same structure without that carrier. Not all of that study's levels are settled.", "At a charge of 0, it has 4 O at 1.83 Å, where Al had 4 O at 1.76 Å. At a charge of +1, with one unpaired electron and 82% of the atoms' spin on one O, it has 4 O at 1.84 Å, where Al had 4 O at 1.76 Å. At a charge of +2, it has 4 O at 1.74 to 1.95 Å, where Al had 4 O at 1.76 Å, and lies 0.8 Å off the site, and one O atom has moved 1.1 Å off its site, and two O have formed a bond of 1.48 Å. At a charge of −2, it has 3 O at 1.87 to 1.94 Å, where Al had 4 O at 1.76 Å (of which 1 O is now 2.87 Å away), and lies 0.9 Å off the site.", "The defect's own relaxation in DD-RSH-CAM gained 0.10 eV at +2, 0.21 eV at +1, 0.00 eV at 0 and 0.17 eV at −2. With self-interaction taken out, the study in r²SCAN traps a hole 0.64 eV from the valence-band top, at a charge of +1. Methods can differ by half an eV or more on such a carrier, even on one structure.", "The following capture's numbers are only for information, and aren't settled, since its level isn't. At a charge of +1 the defect can capture an electron from the conduction-band bottom, which frees 6.72 eV. The atoms then move, by 2.5 amu^½ Å in mass-weighted distance, and give 1.66 eV to phonons, so the emission peaks at 5.05 eV. Of that relaxation, 0.37 eV is the correction for the cell's size, mostly for the ions' polarisation beyond it. The motion and its forces are only those within the cell. By the forces that set off that motion, the phonons' mean energy is 64 meV, and so the Huang–Rhys factor is 26. That makes the band 0.77 eV wide at half its height in the cold, and 0.84 eV at 300 K. The two states' parabolas cross 3.8 eV up, which is the classical barrier to capture without light. Any error in DD-RSH-CAM's gap passes into these energies.", "The levels on the other site are only for information, and are from r²SCAN's energies in the first supercell, counted from HSE06's valence-band top. On Al1 it costs 0.16 eV more in mid-gap, and has (+1/0) at 0.68 eV.", "In our tests on oxides of Zn, Cd or main-group metals, DD-RSH-CAM's gap was usually wider than the measured one, in nine of them by 0.7 eV on average. So this gap may be too wide, and levels may lie nearer one edge or both than is given.", "The search can miss holes that are trapped on separate anions, and the hybrid was given a further start for them only where its notes say so, on one choice of atoms. So a state with several holes may lie lower than any here, by some tenths of an eV or more, which would move or add levels on the valence band's side.", "This Ga has no valence electron left to give once the defect's charge is 0, so at +2 the further holes are on the host's atoms.", "Only the nearest neighbours are listed, so longer bonds may be left out."]}, "run_times": ["HSE06 single point, with a search for lower states, in our DFT code (80 atoms): 205 s on 8 vCPUs (AMD EPYC).", "HSE06 relaxation, with a search for lower states, in our DFT code, 5 runs (80 atoms): 130 to 1,601 s each on 8 vCPUs (AMD EPYC, Intel Xeon).", "HSE06 band edges of the host in our DFT code (80 atoms): 66 s on 16 vCPUs (AMD EPYC).", "HSE06 relaxation of the host's own cell in our DFT code (80 atoms): 94 s on 8 vCPUs (AMD EPYC).", "HSE06 band edges of the host in our DFT code (80 atoms): 434 s on 8 vCPUs (Intel Xeon).", "DD-RSH-CAM single point, with a search for lower states, in our DFT code, 2 runs (80 atoms): 149 to 325 s each on 8 vCPUs (AMD EPYC).", "DD-RSH-CAM relaxation, with a search for lower states, in our DFT code, 5 runs (80 atoms): 237 to 6,672 s each on 8 vCPUs (AMD EPYC, Intel Xeon).", "DD-RSH-CAM band edges of the host in our DFT code (80 atoms): 80 s on 16 vCPUs (AMD EPYC).", "DD-RSH-CAM relaxation of the host's own cell in our DFT code (80 atoms): 570 s on 8 vCPUs (Intel Xeon).", "DD-RSH-CAM band edges of the host in our DFT code (80 atoms): 540 s on 8 vCPUs (Intel Xeon).", "r²SCAN single point, with a search for lower states, in our DFT code, 3 runs (80 atoms): 40 to 51 s each on 8 vCPUs (AMD EPYC, Intel Xeon).", "r²SCAN single point of a reference in our DFT code, 2 runs (1 to 4 atoms): 3 to 4 s each on 8 vCPUs (AMD EPYC)."]}